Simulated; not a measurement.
{"formula": "Lu2RuB6", "space_group": "Pbam", "property": "relaxed structure and formation energy", "method": {"name": "r²SCAN", "program": "dft", "known_error": "On alloys and other crystals with few anions or none in our tests, it missed measured formation enthalpies by 0.05 eV per atom and volumes by 1.5% on average. Its competing phases and elements may have used any of our builds. Put on one zero, their energies agreed within 0.13 meV per atom in nine of ten, but about one magnetic run in fifty ended in another state."}, "notes": ["A learned potential took the relaxation's first steps, and DFT finished it. No distortion of lower symmetry was looked for, except any that an order of spins or orbitals brings, so the crystal may be unstable against one.", "The hull is built from a list of measured and predicted phases of these elements, in the same method. Most of those were relaxed by a learned potential and then loosely by DFT, which in a few left the potential's cell as it was.", "In our tests the cohesive energies of 22 transition metals missed by 0.4 eV per atom on average, and a compound carries its elements' errors in proportion.", "The states at the Fermi level are averaged over about 0.1 eV.", "A label such as Lu1 counts that element's sites, in the structure's order.", "The formation energy is relative to hcp Lu (ferromagnetic in r²SCAN, unlike the real metal; the moments lower that metal by about 25 meV per Lu atom), hcp Ru and α-rhombohedral B.", "Our list of phases has no other structure of this formula, so none was compared."], "values": {"formation_energy_eV_per_atom": -0.795, "energy_above_hull_meV_per_atom": 0, "cohesive_energy_eV_per_atom": 6.58, "band_gap_eV": 0.0, "states_at_fermi_level_per_eV_per_atom": 0.09, "unenhanced_sommerfeld_coefficient_mJ_per_K2_per_mol_of_atoms": 0.21, "density_g_per_cm3": 9.38, "volume_Å3_per_atom": 10.14, "magnetic_order": "none", "dimensions_of_bonding": 3, "is_polar": false, "nearest_neighbours_Å": {"B–B": 1.72, "Ru–B": 2.31, "Lu–B": 2.54}, "neighbours": {"Lu1": "12 B (2 at 2.54, 8 at 2.56 and 2 at 2.57 Å), 2 Ru at 2.81 and 2.82 Å and 6 Lu at 3.06 to 3.57 Å", "Lu2": "14 B at 2.67 to 2.76 Å, 3 Ru (1 at 3.03, 1 at 3.05 and 1 at 3.14 Å) and 5 Lu at 3.39 to 3.57 Å", "Ru": "10 B at 2.31 to 2.37 Å and 5 Lu at 2.81 to 3.14 Å", "B1, B2, B5 and B6": "3 B at 1.72 to 1.81 Å, 2 Ru at 2.31 to 2.35 Å and 4 Lu at 2.56 to 2.76 Å", "B3": "3 B (1 at 1.77, 1 at 1.79 and 1 at 2.04 Å, the nearest two 127° apart) and 6 Lu (4 at 2.56 and 2 at 2.70 Å)", "B4": "3 B (1 at 1.72, 1 at 1.77 and 1 at 1.78 Å), 2 Ru at 2.37 Å and 4 Lu (2 at 2.54 and 2 at 2.71 Å)"}, "shortest_distances_of_other_pairs_Å": {"Ru–Ru": 3.57}, "lowest_mixture_of_other_formulas": [{"formula": "LuRuB4", "space_group": "Pbam", "share_of_atoms": 0.667, "formation_energy_eV_per_atom": -0.696, "structure_is_from": "the Materials Project"}, {"formula": "LuB2", "space_group": "P6/mmm", "share_of_atoms": 0.333, "formation_energy_eV_per_atom": -0.769, "structure_is_from": "the Materials Project"}], "energy_above_that_mixture_meV_per_atom": -75}, "structure": {"cell": {"a": 9.003, "b": 11.359, "c": 3.571}, "sites": [["Lu", "4g", 0.0562, 0.1269, 0], ["Lu", "4g", 0.1796, 0.4142, 0], ["Ru", "4g", 0.1377, 0.6791, 0], ["B", "4h", 0.0186, 0.2871, 0.5], ["B", "4h", 0.0534, 0.5663, 0.5], ["B", "4h", 0.1071, 0.9705, 0.5], ["B", "4h", 0.131, 0.8157, 0.5], ["B", "4h", 0.2083, 0.2346, 0.5], ["B", "4h", 0.2489, 0.5795, 0.5]], "relaxed_in": "r²SCAN", "before_relaxation": {"source": "a calculated one from the Materials Project", "space_group": "Pbam", "cell": {"a": 8.996, "b": 11.35, "c": 3.581}, "sites": [["Lu", "4g", 0.0562, 0.1271, 0], ["Lu", "4g", 0.1795, 0.4144, 0], ["Ru", "4g", 0.1379, 0.6792, 0], ["B", "4h", 0.0183, 0.2871, 0.5], ["B", "4h", 0.0536, 0.5663, 0.5], ["B", "4h", 0.107, 0.9705, 0.5], ["B", "4h", 0.131, 0.8158, 0.5], ["B", "4h", 0.2083, 0.2346, 0.5], ["B", "4h", 0.249, 0.5796, 0.5]]}}, "notes_on_the_results": {"notes": ["The relaxed crystal is itself among the listed phases, one from the Materials Project, and the Materials Project or the COD lists a sample in its space group.", "No lower state came from starting with parallel spins."]}, "run_times": {"relaxation_and_ground_state": ["The learned potential PET-MAD, first guess at the structure, which DFT may not use (36 atoms): 15 s on 4 vCPUs (AMD EPYC).", "r²SCAN single point, 5 runs (36 atoms): from 15 s (80 k-points, light settings) to 28 s (240 k-points) on 16 vCPUs (AMD EPYC), summing to 95 s.", "r²SCAN relaxation (36 atoms, 108 k-points, 7 steps): 33 s on 16 vCPUs (Intel Xeon).", "r²SCAN single point with band energies (36 atoms, 144 k-points, bands at 137 k-points): 38 s on 16 vCPUs (AMD EPYC).", "Together these used 45 vCPU-minutes."]}}